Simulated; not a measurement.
{"formula": "Cs2Zn2CrTe4", "space_group": "C2/m", "property": "effective masses", "method": {"name": "r²SCAN+rVV10 without spin–orbit coupling or phonons, as the bare bands' conductivity masses, averaged over each edge's carriers at 300 K", "program": "The DFT code and BoltzTraP2 26.3.1", "known_error": "We have no test on magnets or on bands as narrow as its holes', whose masses depend strongly on the functional, and whose real carriers often hop as small polarons."}, "notes": ["A carrier's mass is the harmonic mean over directions.", "The distance to the next band is the least at one k-point, among the states within 0.1 eV of the edge.", "The moments are held in their order, which a real crystal may have lost at 300 K. Another order, even of nearly the same energy, can halve or double a heavy mass.", "The remaining notes are on the crystal's structure and ground state.", "Without a U, the gap in r²SCAN+rVV10 of a compound with moments on an open d shell can be several times too narrow.", "r²SCAN+rVV10 can choose the wrong magnetic order, or give one to a crystal that really has none.", "r²SCAN puts the magnetic metals Cr, Fe and Co too low in energy beside many of their compounds, so this crystal's energy above the hull may be too high."], "caution": "Some of these results are doubtful; see the notes after them.", "structure": {"cell": {"a": 17.391, "b": 4.238, "c": 8.474, "beta": 106.8}, "sites": [["Cs", "4i", 0.1245, 0, 0.544], ["Zn", "4i", 0.3283, 0, 0.0205], ["Cr", "2a", 0, 0, 0], ["Te", "4i", 0.2097, 0, 0.1764], ["Te", "4i", 0.4794, 0, 0.2021]], "relaxed_in": "r²SCAN+rVV10", "starting_structure": "a calculated one from the Alexandria database"}, "values": {"electron_mass_mₑ": 1.9, "electron_masses_by_direction_mₑ": {"along b": 0.67, "at 29° from [101]": 13, "at 10° from [10−1]": 34}, "electron_density_of_states_mass_mₑ": 4.2, "effective_density_of_conduction_states_at_300_K_per_cm3": 2.2e+20, "distance_to_the_next_conduction_band_of_its_spin_eV": 0.59, "hole_mass_mₑ": 6.6, "hole_masses_by_direction_mₑ": {"at 3° from the normal to the bc plane": 3.1, "at 3° from c": 15, "along b": 16}, "hole_density_of_states_mass_mₑ": 7.8, "effective_density_of_valence_states_at_300_K_per_cm3": 5.5e+20, "distance_to_the_next_valence_band_of_its_spin_eV": 0.17}, "ground_state": {"method": "r²SCAN+rVV10", "program": "dft", "energy_above_hull_meV_per_atom": 26, "magnetic_order": "antiferromagnetic"}, "notes_on_the_results": {"notes": ["The gap of these bands, 1.32 eV, is well under HSE06's, 2.27, but HSE06 can overstate the gaps of such compounds, so either may be the nearer.", "The magnetic cell is twice as large as the crystal's primitive cell. That folds the bands, so the next band can be the same one, brought from another wavevector."]}, "run_times": {"this_property": ["r²SCAN+rVV10 single point with band energies, 6 runs (18 atoms, 81 k-points, spin-polarised): from 17 s (bands at 34 k-points) to 5.3 min (bands at 202 k-points) on 16 vCPUs, summing to 13 min.", "BoltzTraP2, band interpolation and Boltzmann transport (18 atoms, 12 bands, 459 irreducible k-points): 4 s on 4 vCPUs (AMD EPYC).", "Together these used 3.5 vCPU-hours."]}}